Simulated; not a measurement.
{"formula": "La4Rh2In5", "space_group": "P2/m", "property": "electric field gradients and quadrupole couplings", "method": {"name": "r²SCAN", "program": "dft", "known_error": "In our tests on 74 crystals, 83 quadrupole couplings of various elements lay typically 10% from the measured ones, and within 25% four times in five, though small ones can be far off."}, "notes": ["The gradients are for atoms at rest. Vzz is the tensor's principal value of largest size. A coupling is the size of eQVzz/h, for the isotope's tabulated quadrupole moment Q (Stone, IAEA, INDC(NDS)-0833, 2021). A site's number counts its element's sites in the structure's order.", "Spin–orbit coupling is left out, which can move the gradients at and beside In. In our tests it moved some heavy elements' by next to nothing, and Bi's in Bi₂Se₃ by over half."], "caution": "Some of these results are doubtful; see the notes after them.", "values": {"sites": {"La1": {"Vzz_1e21_V_per_m2": 2.7, "asymmetry": 0.59, "isotope": "139La", "quadrupole_coupling_size_MHz": 13.4, "highest_NQR_line_MHz": 2.77}, "La2": {"Vzz_1e21_V_per_m2": 0.53, "asymmetry": 0.2, "isotope": "139La", "quadrupole_coupling_size_MHz": 2.62, "highest_NQR_line_MHz": 0.56}, "Rh": {"Vzz_1e21_V_per_m2": 14.7, "asymmetry": 0.87}, "In1": {"Vzz_1e21_V_per_m2": -16.2, "asymmetry": 0.64, "Vzz_axis": "at 59° to its shortest bond (to In)", "isotope": "115In", "quadrupole_coupling_size_MHz": 302, "highest_NQR_line_MHz": 48.6}, "In2": {"Vzz_1e21_V_per_m2": -12.0, "asymmetry": 0.15, "Vzz_axis": "along a (towards a neighbouring Rh)", "isotope": "115In", "quadrupole_coupling_size_MHz": 223, "highest_NQR_line_MHz": 37.1}, "In3": {"Vzz_1e21_V_per_m2": -9.25, "asymmetry": 0.33, "Vzz_axis": "at 32° to its shortest bond (to Rh)", "isotope": "115In", "quadrupole_coupling_size_MHz": 173, "highest_NQR_line_MHz": 28.5}}}, "structure": {"cell": {"a": 7.917, "b": 3.862, "c": 9.802, "beta": 93.98}, "sites": [["La", "2m", 0.2783, 0, 0.5544], ["La", "2m", 0.3295, 0, 0.1498], ["Rh", "2n", 0.4192, 0.5, 0.3542], ["In", "1b", 0, 0.5, 0], ["In", "2n", 0.0463, 0.5, 0.3195], ["In", "2n", 0.3143, 0.5, 0.8443]], "relaxed_in": "r²SCAN", "starting_structure": "a calculated one from the Alexandria database"}, "ground_state": {"method": "r²SCAN", "program": "dft", "energy_above_hull_meV_per_atom": 79, "magnetic_order": "none"}, "notes_on_the_results": {"notes": ["By Löwdin's projections, In1's p orbital along the axis of Vzz holds 0.80 electrons, and the two across it 0.60 each on average; In2's p orbital along the axis of Vzz holds 0.78 electrons, and the two across it 0.65 each on average; In3's p orbital along the axis of Vzz holds 0.76 electrons, and the two across it 0.65 each on average. These counts move charge from anions to cations, so they compare only between sites with like neighbours, and to about 0.03 electron. In our tests an imbalance of under 0.2 electron followed the gradient poorly.", "At La1, La2 and Rh, a coarser mesh of k-points may change the gradient by up to a quarter, or by 0.04 × 10²¹ V/m² where it is small.", "Where the asymmetry is near 1, Vzz's sign and axis say little."]}, "run_times": {"this_property": ["r²SCAN single point with electric field gradients, 2 runs (11 atoms): 13 s (300 k-points) and 25 s (660 k-points) on 16 vCPUs (AMD EPYC).", "r²SCAN single point (11 atoms, 300 k-points): 20 s on 16 vCPUs (AMD EPYC).", "Together these used 15 vCPU-minutes."]}}